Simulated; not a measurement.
{"reaction": "[Al(H₂O)₆]³⁺ + C₂H₄NO₂⁻ ⇌ [Al(C₂H₄NO₂)(H₂O)₄]²⁺ + 2 H₂O", "what": "Binding of C₂H₄NO₂⁻, to give Al(III) with 1 × acetohydroxamate, at a net charge of +2", "ligand": {"name": "acetohydroxamate", "as_a_neutral_molecule": "C₂H₅NO₂", "SMILES_without_its_movable_protons,_and_with_its_donors_numbered": "CC(=[O:1])[N-:3][O-:2]"}, "about": "An equilibrium in water at 25 °C and infinite dilution, of the sort that decides what wet etches, cleans and polishes dissolve and keep in solution. A complex here has one central atom, and is given in its lowest form found, with whatever number of bound waters that has. Ions and ligands are crossed to fill series, so many of these species would really precipitate, polymerise or react further, or form too slowly to be seen, and none of that is considered.", "series": ["Binding of C₂H₄NO₂⁻, to give M(III) with 1 × acetohydroxamate, at a net charge of +2", "Binding of L, with a charge of −1, to give Al(III) with 1 × L, at a net charge of +2", "Binding of C₂H₄NO₂⁻, to give Al(III) with n × acetohydroxamate, at a net charge of +3 − n"], "method": {"solvent": "There are two models of the water, both inside a continuum. The fuller one gives each solute 12 explicit outer waters, beyond any that are bound to its centre. The other has no outer waters. The continuum has no hydrogen bonds, and hydrates small or highly charged ions too weakly, so without outer waters a reaction that neutralises charge is often too favourable by many powers of ten.", "structures": "The learned potential OrbMol-v2, with a cheap continuum and corrections from DFT, searched the number of bound waters, the donors, the protons' places, the shape and the conformation. The lowest forms were then relaxed in B3LYP-D4 by PySCF, in C-PCM water with SMD's radii, with def2-SVP on H to F, def2-TZVP on heavier atoms (less the main groups' f functions), and diffuse functions on N, chalcogens and halogens. They were ranked by their free energy in ωB97M-V, the main method, less 8 kJ/mol for each bound water, which is our estimate of its gain from outer waters. The lowest was given outer waters, as were any close second and any likely form with one or two more bound waters, which may last only among outer ones. The lowest of those was then taken, by that method and the potential's vibrations, or by DFT's own where those were in doubt. It's used in every method. The model with no outer waters uses the form from which that cluster was begun, which needn't be its own lowest. Except under its clusters, a species is described below as it is with no outer waters.", "outer_waters": "The learned potential searched about 250 arrangements of the outer waters on that form, and B3LYP-D4 relaxed the whole of the likeliest cluster in which the solute keeps its protons and ligands. Its vibrations are from one-sided differences of DFT's forces, less the potential's estimate of their anharmonic error. A solute X has the chemical potential of X(H₂O)₁₂, less that of (H₂O)₁₂ at a twelfth of the liquid's concentration. One minimum so stands for the liquid's many arrangements. Bound waters may come off as it relaxes, which leaves more than 12 outer ones, and those further ones are subtracted at water's own chemical potential. The solute's conformation isn't searched again among the waters, so it may keep an inner hydrogen bond that they would really open. A free ligand, or an ion with only water's ligands, usually has the mean of two or three independent searches. Any CCSD(T) value with outer waters is ωB97M-V's, plus what CCSD(T) changes in the reaction without them, in which each proton is for this counted as H₃O⁺ less H₂O. There is none if a species has another form among the waters.", "free_energies": "All methods share the terms for nuclear motion: a rigid rotor with B3LYP-D4's unscaled harmonic vibrations, from differences of its forces, with Grimme's free-rotor entropy for modes under about 100 cm⁻¹. Small imaginary wavenumbers, which waters' nearly free turns often give, count as real. The terms include the spin's multiplicity and the symmetry number, which for a complex and its clusters is that of its donors on the nearest ideal polyhedron, halved if it's chiral and its ligand isn't. A linear complex has the whole molecule's, if that is larger. Other forms, conformers and orbital degeneracy aren't counted. Solutes are at 1 mol/L, and water is the pure liquid.", "energies": "Final energies are single points by PySCF, in the def2-TZVPD basis with density fitting, in SMD's continuum of water at 25 °C, with SMD18's radii for Br and I and at least 2 Å for each metal. Elements past Kr have def2's scalar-relativistic core potentials, and there is no other relativity, no spin–orbit coupling and no counterpoise correction. The second continuum is C-PCM, with 1.2 times the van der Waals radii (1.32 Å for H, and at least 2.4 Å for metals) and no surface tensions. The values in a vacuum are on the same structures. There most ions with two or more negative charges don't bind their last electrons, which only the basis holds in. CCSD(T) is a composite estimate of its basis limit in a vacuum, with ωB97M-V's solvation energy added: Hartree–Fock in quadruple zeta, MP2's correlation extrapolated from triple and quadruple zeta (both by PySCF), and Psi4's DLPNO-CCSD(T) less its local MP2 in triple zeta, with its normal cut-offs, but for a tight one on pairs and looser ones on triples. The bases are jun-cc-pV(n+d)Z for H, B to F and Al to Cl, cc-pwCVnZ for the d block, and aug-cc-pwCVnZ less its highest diffuse shell for the heavier p block, with core potentials from Cu on. The d block's outer cores and the heavier p block's d shells are correlated, and other cores are frozen. On 14 small reactions of ours, the local approximation was 0.014 eV (0.6% of their mean size) from canonical CCSD(T) on average, and at most 0.04 eV (3%), and bound every complex a little too weakly.", "water": "With outer waters, a water molecule's chemical potential is the step from (H₂O)₁₂ to (H₂O)₁₃, by the means of about 16 searches of each. Without them, it's that of one molecule in the continuum, at 55.34 mol/L.", "properties": "Charges, spins and Wiberg's bond orders are of ωB97M-V's orbitals in SMD, in intrinsic atomic orbitals that are built on the free atoms' Hartree–Fock orbitals. The frontier levels are that calculation's too, where the lowest empty one is often a diffuse state, and the dipole is about the centre of mass.", "tests": "Of 464 species that were searched again with twice the starts, 13 came out over 14 kJ/mol lower with outer waters, which is 2.5 powers of ten in a constant, and 13 as much higher. The largest fall was 25 kJ/mol. Of 925 searches of outer waters on ions that had several, 1 ended over 25 kJ/mol above their middle one, or the lower of two. Such a stray is left out, but wouldn't be noticed in a complex with a ligand, which nearly always has only one. In 189 reactions with no outer waters, ωB97M-V/def2-QZVPPD was 2.9 kJ/mol from the main method on average (4.2% of their free energies' mean size). In 189 reactions with no outer waters, ωB97M-V by Psi4 was 0.9 kJ/mol from the main method on average (1.3% of their free energies' mean size).", "runs": "The runs below include those on rival forms, whose warnings needn't apply to the forms that are used."}, "results": [{"model": "with 12 outer waters", "equation": "[Al(H₂O)₆]³⁺ + C₂H₄NO₂⁻ ⇌ [Al(C₂H₄NO₂)(H₂O)₄]²⁺ + 2 H₂O", "known_error": "Against 553 binding constants that were measured, or follow from measured constants, ωB97M-V's values with 12 outer waters were 2.5 powers of ten off on average (50% of their mean size), with a mean error of +1.8. The other methods' average misses were: PBE0-D3(BJ) 3.3, r²SCAN-D4 2.9, CCSD(T) 2.5 (on 131). Between like-charged cases that differ only in the ion or the ligand, the 2741 changes were off by 67% of their measured mean size, and 92% of the 1754 of a power of ten or more had the right sign. Within one oxidation state, the 2708 changes were off by 67% of their measured mean size, and 92% of the 1736 of a power of ten or more had the right sign. The check of ωB97M-V, whose marks were 2 powers of ten, 50% and 85%, was missed. For the 172 with a ligand that we class, like this one, as binding by two donors, the mean error was +2.3, with a standard deviation of 1.8. For the 51 with this case's charges, the mean error was +0.3, with a standard deviation of 2.1. For the 10 with this ion, the mean error was +3.8, with a standard deviation of 4.7. For the 3 with this ligand, the mean error was +2.6.", "scatter": "Independent searches of one solute's outer waters scatter by about 6 kJ/mol, which here is a standard deviation of about 1.3 in the value.", "log₁₀ K of binding": {"ωB97M-V": 10.3, "PBE0-D3(BJ)": 10.3, "r²SCAN-D4": 8.8, "CCSD(T)": 10.3}, "agreement": "The 4 methods agree in sign, and span 1.5, or 15% of ωB97M-V's value. They share the structures and the model of the water, whose errors aren't in that spread."}, {"model": "with no outer waters", "equation": "[Al(H₂O)₆]³⁺ + C₂H₄NO₂⁻ ⇌ [Al(C₂H₄NO₂)(H₂O)₄]²⁺ + 2 H₂O", "known_error": "Against 553 binding constants that were measured, or follow from measured constants, ωB97M-V's values with no outer waters were 9.3 powers of ten off on average (185% of their mean size), with a mean error of +9.3. The other methods' average misses were: PBE0-D3(BJ) 10.0, r²SCAN-D4 10.1, LC-ωPBE-D3(BJ) 10.4, CCSD(T) 9.1 (on 188). Between like-charged cases that differ only in the ion or the ligand, the 2741 changes were off by 121% of their measured mean size, and 93% of the 1754 of a power of ten or more had the right sign. Within one oxidation state, the 2708 changes were off by 120% of their measured mean size, and 93% of the 1736 of a power of ten or more had the right sign. The check of ωB97M-V, whose marks were 2 powers of ten, 50% and 85%, was missed. For the 172 with a ligand that we class, like this one, as binding by two donors, the mean error was +9.8, with a standard deviation of 4.6. For the 51 with this case's charges, the mean error was +10.5, with a standard deviation of 5.4. For the 10 with this ion, the mean error was +20.4, with a standard deviation of 11.9. For the 3 with this ligand, the mean error was +12.1.", "log₁₀ K of binding": {"ωB97M-V": 26.2, "PBE0-D3(BJ)": 25.7, "r²SCAN-D4": 25.2, "LC-ωPBE-D3(BJ)": 26.6, "CCSD(T)": 26.3}, "agreement": "The 5 methods agree in sign, and span 1.4, or 5% of ωB97M-V's value. They share the structures and the model of the water, whose errors aren't in that spread.", "in_another_continuum": {"ωB97M-V in C-PCM": 35.8}}], "free_energy's_parts_kJ_per_mol": {"ωB97M-V energy in a vacuum": -1470.0, "ωB97M-V SMD solvation": 1336.7, "B3LYP-D4 nuclear motion, with spin and symmetry": -16.5, "total with no outer waters": -149.8, "ωB97M-V change to the model with outer waters": 91.0, "total with 12 outer waters": -58.8}, "species": [{"species": "[Al(H₂O)₆]³⁺", "spin": "singlet", "coordination_number": 6, "shape": "octahedral", "bonds_to_the_centre": [{"donor": "H₂O", "B3LYP-D4_lengths_Å": [1.901, 1.901, 1.902, 1.902, 1.902, 1.903], "ωB97M-V_bond_orders": [0.38, 0.38, 0.38, 0.38, 0.37, 0.38]}], "ωB97M-V_charges_e": {"Al": 1.6, "H₂O, on average": 0.23}, "most_positive_proton": {"on": "O", "ωB97M-V_charge_e": 0.462, "B3LYP-D4_bond_length_Å": 0.973}, "ωB97M-V_levels_eV": {"highest filled": -13.354, "lowest empty": 0.156}, "ωB97M-V_dipole_D": 2.11, "ωB97M-V_SMD_solvation_energy_kJ_per_mol": -1971.8, "CCSD_T1_diagnostic": 0.008, "B3LYP-D4_zero_point_energy_kJ_per_mol": 400.5, "B3LYP-D4_symmetric_stretch_of_the_bonds_to_the_centre_cm⁻¹": 475, "symmetry_number": 24, "searched": {"relaxations by the learned potential": 264, "constitutions ranked by DFT": 7, "forms that DFT began to relax": 2}, "its_clusters_with_outer_waters": [{"hydrogen_bonds_given_to_the_outer_waters": 12, "hydrogen_bonds_taken_from_them": 1, "ωB97M-V_charge_on_them_e": 1.05, "B3LYP-D4_bonds_to_the_centre_Å": {"H₂O": [1.897, 1.899, 1.904, 1.906, 1.91, 1.936]}, "ωB97M-V_chemical_potential_less_that_with_no_outer_waters_kJ_per_mol": -100.9}, {"hydrogen_bonds_given_to_the_outer_waters": 12, "hydrogen_bonds_taken_from_them": 1, "ωB97M-V_charge_on_them_e": 1.06, "B3LYP-D4_bonds_to_the_centre_Å": {"H₂O": [1.897, 1.903, 1.908, 1.912, 1.913, 1.917]}, "ωB97M-V_chemical_potential_less_that_with_no_outer_waters_kJ_per_mol": -102.1}, {"hydrogen_bonds_given_to_the_outer_waters": 12, "hydrogen_bonds_taken_from_them": 1, "ωB97M-V_charge_on_them_e": 1.04, "B3LYP-D4_bonds_to_the_centre_Å": {"H₂O": [1.903, 1.906, 1.907, 1.907, 1.916, 1.925]}, "ωB97M-V_chemical_potential_less_that_with_no_outer_waters_kJ_per_mol": -100.4}]}, {"species": "C₂H₄NO₂⁻", "spin": "singlet", "the_ligands'_movable_protons_are_on": {"amide N": 1}, "most_positive_proton": {"on": "N", "ωB97M-V_charge_e": 0.31, "B3LYP-D4_bond_length_Å": 1.021}, "ωB97M-V_most_negative_donor's_charge_e": -0.87, "ωB97M-V_levels_eV": {"highest filled": -7.599, "lowest empty": 1.267}, "ωB97M-V_dipole_D": 9.91, "ωB97M-V_SMD_solvation_energy_kJ_per_mol": -333.8, "CCSD_T1_diagnostic": 0.0193, "B3LYP-D4_zero_point_energy_kJ_per_mol": 171.4, "symmetry_number": 1, "searched": {"relaxations by the learned potential": 132, "constitutions ranked by DFT": 3, "forms that DFT began to relax": 5}, "its_clusters_with_outer_waters": [{"hydrogen_bonds_given_to_the_outer_waters": 1, "hydrogen_bonds_taken_from_them": 6, "ωB97M-V_charge_on_them_e": -0.44, "ωB97M-V_chemical_potential_less_that_with_no_outer_waters_kJ_per_mol": -36.2}, {"hydrogen_bonds_given_to_the_outer_waters": 0, "hydrogen_bonds_taken_from_them": 6, "ωB97M-V_charge_on_them_e": -0.5, "ωB97M-V_chemical_potential_less_that_with_no_outer_waters_kJ_per_mol": -40.7}, {"hydrogen_bonds_given_to_the_outer_waters": 1, "hydrogen_bonds_taken_from_them": 5, "ωB97M-V_charge_on_them_e": -0.44, "ωB97M-V_chemical_potential_less_that_with_no_outer_waters_kJ_per_mol": -32.3}]}, {"species": "[Al(C₂H₄NO₂)(H₂O)₄]²⁺", "spin": "singlet", "coordination_number": 6, "shape": "octahedral", "opposite_each_other": ["H₂O and H₂O", "H₂O and O on N of C₂H₄NO₂", "H₂O and carbonyl O of C₂H₄NO₂"], "bonds_to_the_centre": [{"donor": "O on N of C₂H₄NO₂", "B3LYP-D4_lengths_Å": [1.851], "ωB97M-V_bond_orders": [0.48]}, {"donor": "carbonyl O of C₂H₄NO₂", "B3LYP-D4_lengths_Å": [1.888], "ωB97M-V_bond_orders": [0.41]}, {"donor": "H₂O", "B3LYP-D4_lengths_Å": [1.908, 1.916, 1.943, 1.948], "ωB97M-V_bond_orders": [0.36, 0.36, 0.35, 0.35]}], "ωB97M-V_charges_e": {"Al": 1.52, "C₂H₄NO₂": -0.4, "H₂O, on average": 0.22}, "the_ligands'_movable_protons_are_on": {"amide N": 1}, "most_positive_proton": {"on": "O", "ωB97M-V_charge_e": 0.46, "B3LYP-D4_bond_length_Å": 0.973}, "ωB97M-V_levels_eV": {"highest filled": -9.531, "lowest empty": 0.324}, "ωB97M-V_dipole_D": 10.56, "ωB97M-V_SMD_solvation_energy_kJ_per_mol": -907.3, "CCSD_T1_diagnostic": 0.0125, "B3LYP-D4_zero_point_energy_kJ_per_mol": 448.9, "symmetry_number": 1, "searched": {"relaxations by the learned potential": 176, "constitutions ranked by DFT": 28, "forms that DFT began to relax": 9}, "B3LYP-D4_harmonic_wavenumbers_cm⁻¹": "66 120 123 150 155 171 181 188 215 216 223 231 259 271 300 321 328 330 363 370 382 394 423 483 525 550 550 619 644 683 703 710 740 742 1004 1031 1040 1130 1328 1370 1412 1426 1540 1583 1586 1591 1604 1643 3047 3132 3164 3570 3727 3728 3729 3733 3796 3799 3801 3804", "B3LYP-D4_atoms_Å": "Al 0.000 0.000 0.000; C 2.818 -0.471 -2.942; C 1.663 -0.155 -2.063; O 1.599 -0.548 -0.842; N 0.639 0.546 -2.500; O -0.383 0.786 -1.631; H 2.926 -1.564 -3.010; H 2.688 -0.049 -3.947; H 3.736 -0.068 -2.486; O -0.906 -1.654 -0.486; O 0.815 1.628 0.679; O 0.570 -0.841 1.615; O -1.641 0.565 0.812; H 0.547 0.925 -3.443; H -1.288 -2.240 0.190; H -1.524 -1.638 -1.237; H 0.904 1.797 1.632; H 0.594 2.474 0.252; H -0.067 -1.052 2.320; H 1.222 -1.563 1.584; H -2.492 0.190 0.528; H -1.790 1.500 1.036", "its_clusters_with_outer_waters": [{"hydrogen_bonds_given_to_the_outer_waters": 9, "hydrogen_bonds_taken_from_them": 3, "ωB97M-V_charge_on_them_e": 0.63, "B3LYP-D4_bonds_to_the_centre_Å": {"O on N of C₂H₄NO₂": [1.906], "carbonyl O of C₂H₄NO₂": [1.931], "H₂O": [1.869, 1.887, 1.91, 1.933]}, "ωB97M-V_chemical_potential_less_that_with_no_outer_waters_kJ_per_mol": -64.7}], "the_first_cluster's_B3LYP-D4_atoms_Å": "Al 0.000 0.000 0.000; C 2.846 0.134 -3.005; C 1.638 0.170 -2.139; O 1.591 -0.434 -1.005; N 0.563 0.829 -2.505; O -0.499 0.821 -1.646; H 3.083 -0.914 -3.245; H 2.694 0.700 -3.933; H 3.698 0.555 -2.448; O -0.800 -1.679 -0.531; O 0.839 1.615 0.578; O 0.634 -0.874 1.526; O -1.629 0.577 0.758; H 0.462 1.449 -3.326; H -1.313 -2.157 0.182; H -1.432 -1.588 -1.289; H 1.625 1.605 1.202; H 0.345 2.467 0.702; H 0.652 -0.438 2.422; H 0.864 -1.844 1.584; H -2.504 0.137 0.581; H -1.666 1.120 1.591; O -1.551 3.317 -1.642; H -2.516 3.275 -1.720; H -1.250 2.373 -1.589; O 2.881 1.441 2.239; H 3.294 0.660 1.797; H 2.332 1.078 2.962; O -0.612 3.864 0.863; H -1.033 3.812 -0.034; H -0.132 4.705 0.892; O -2.585 -0.841 -2.363; H -2.739 -1.115 -3.299; H -1.967 -0.079 -2.377; O 3.852 -0.608 0.647; H 3.091 -0.620 0.025; H 3.852 -1.488 1.054; O 0.648 0.552 3.759; H -0.090 1.179 3.573; H 0.457 0.157 4.623; O -1.423 2.177 2.873; H -2.185 2.441 3.411; H -1.194 2.954 2.311; O -3.000 -1.595 -4.968; H -2.587 -2.446 -5.186; H -3.936 -1.715 -5.192; O -0.215 2.977 -4.178; H -0.836 2.806 -4.902; H -0.776 3.270 -3.428; O -3.846 -0.718 0.049; H -4.719 -0.300 0.092; H -3.603 -0.775 -0.907; O 1.308 -3.426 1.593; H 0.981 -3.863 0.790; H 0.917 -3.930 2.323; O -2.439 -2.801 1.245; H -2.213 -2.589 2.163; H -3.126 -2.145 0.992"}], "run_times": ["a search by a learned potential (OrbMol-v2, with a cheap continuum), with single points by B3LYP-D4 in C-PCM water in PySCF, 3 runs (3 to 22 atoms): 18 to 154 s each on 8 vCPUs (AMD EPYC, Intel Xeon).", "relaxation of the likeliest forms by B3LYP-D4 in C-PCM water, in PySCF, 2 runs (19 to 25 atoms): 181 to 1,369 s each on 8 vCPUs (AMD EPYC, Intel Xeon).", "a search by a learned potential (OrbMol-v2, with a cheap continuum), with single points and forces by B3LYP-D4 in C-PCM water in PySCF, 2 runs (22 to 25 atoms): 209 to 647 s each on 8 vCPUs (AMD EPYC).", "relaxation of the likeliest forms by B3LYP-D4 in C-PCM water, in PySCF, 2 runs (3 to 9 atoms): 17 to 93 s each on 4 vCPUs (AMD EPYC).", "vibrations by B3LYP-D4 in C-PCM water, in PySCF, 2 runs (3 to 9 atoms): 5 to 78 s each on 4 vCPUs (AMD EPYC).", "def2-TZVPD single points in PySCF, in four functionals in SMD water, and in ωB97M-V also in C-PCM and a vacuum, 8 runs (3 to 25 atoms): 11 to 987 s each on 4 vCPUs (AMD EPYC).", "vibrations by B3LYP-D4 in C-PCM water, in PySCF, 2 runs (19 to 22 atoms): 289 to 385 s each on 16 vCPUs (AMD EPYC).", "a search of outer waters by a learned potential (OrbMol-v2, with a cheap continuum), 7 runs (45 to 58 atoms): 548 to 1,667 s each on 32 vCPUs (AMD EPYC, Intel Xeon).", "relaxation with outer waters by B3LYP-D4 in C-PCM water, in PySCF, 7 runs (45 to 58 atoms): 531 to 1,426 s each on 16 vCPUs (AMD EPYC, Intel Xeon).", "vibrations with outer waters by B3LYP-D4 in C-PCM water, in PySCF, 12 runs (45 to 58 atoms): 1,461 to 2,334 s each on 32 vCPUs (AMD EPYC, Intel Xeon).", "def2-TZVPD single points in PySCF, in three functionals in SMD water, 6 runs (45 to 55 atoms): 572 to 2,255 s each on 16 vCPUs (AMD EPYC, Intel Xeon).", "def2-TZVPD single points in PySCF, in three functionals in SMD water (58 atoms): 695 s on 32 vCPUs (AMD EPYC)."]}